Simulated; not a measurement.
{"material": "amorphous Bi₆₄La₂₁Nb₁₅ oxide", "family": "optical oxide films and glasses", "design": {"base": "Bi", "second": "Nb", "second_percent": 15, "third": "La", "third_percent": 21, "fourth": null, "fourth_percent": 0}, "nominal_atomic_percent": {"Bi": 24.15, "La": 7.92, "Nb": 5.66, "O": 62.26}, "method": "One cell of this glass, which learned potentials quenched from the melt and DFT then relaxed. One cell's values scatter about the glass's. Springs kept the hot anions from pairing. So fast a quench leaves more disorder than a real glass has, and the composition may really crystallise or unmix. VASP then calculated the cells in r²SCAN+rVV10 at one k-point, without spin. A cell counts as relaxed if no force is over 0.15 eV/Å. A learned potential proposes how the ions follow a strain or a field, and directions in which it slides are pinned. That can leave one cell's modulus a fifth too high. The moduli are Voigt's averages, an upper bound. Neighbours are counted within 1.32 times the cation's usual distance to its three nearest anions, and their means are over the cations. The mean bond length averages each kind of bond's median. The formation energy is from the elements' crystals and molecules, whose runs had their own cutoff and k-meshes, with no correction. ε∞ and the Born charges are plain r²SCAN's. ε∞ and the Born charges are from our DFT code, by perturbation theory on a 3×3×3 mesh, and the ions' part of κ from its r²SCAN+rVV10 forces at one k-point. For the charges and the ions' part, our DFT code first relaxed each cell's atoms and volume again, in r²SCAN+rVV10. ε∞, the other values and any relaxed structure shown are of the cells as VASP had relaxed them. The spectrum is VASP's r²SCAN+U, with a U of 3 eV on La's 4f shell, in Dudarev's form. It is of independent electrons on a 2×2×2 mesh, with the empty bands raised by HSE06's shift from r²SCAN+U's levels. Tauc's line is fitted where α is 30,000 to 200,000 per cm, and no gap is given where it ends well below the cells' lowest transitions. The index is at 633 nm, from our DFT code's ε∞, with that spectrum's dispersion.", "check_against_measurements": {"summary": "Against measurements on dense films and bulk glasses of oxides and oxynitrides, this method's mean error, and its root-mean-square error in a change, were: density 1% low and 5% (45 cases); Young's modulus 18% low and 21% (29 cases); index 1% high and 3% (34 cases); dielectric constant κ 3% low and 37% (76 cases); Tauc gap 13% low and 23% (31 cases, and 1 with no value). Over amorphous materials of all sorts, they were 1% high and 2% for 50 bond lengths, and 1% high and 13% for 53 coordination numbers. No formation energy or thermal conductivity was compared. Those cases had ε∞, the Born charges and the forces from VASP, so the index and κ with our DFT code's haven't been compared with measurements. Those cases had no U on La, so the Tauc gap and the index with it haven't been compared with measurements.", "properties": {"density": {"bar": "met", "least_change_taken_as_resolved": "12%"}, "Young's modulus": {"bar": "missed, with an error in a change of 21% (23% among films), against a bar of 11% and 64% for predicting no change", "least_change_taken_as_resolved": "26%"}, "refractive index": {"bar": "missed, with an error in a change of 4.1% among films, against a bar of 3.5% and 19% for predicting no change", "least_change_taken_as_resolved": "7%"}, "dielectric constant κ": {"bar": "missed, with an error in a change of 37% (45% among films), against a bar of 15% and 90% for predicting no change", "least_change_taken_as_resolved": "57%"}, "Tauc gap": {"bar": "missed, with an error in a change of 23%, against a bar of 9% and 39% for predicting no change", "least_change_taken_as_resolved": "26%"}, "mean bond length": {"bar": "missed, with an error in a change of 2.7% among films, against a bar of 2% and 22% for predicting no change", "least_change_taken_as_resolved": "4%"}, "mean coordination number": {"bar": "missed, with an error in a change of 13% (15% among films), against a bar of 10% and 69% for predicting no change", "least_change_taken_as_resolved": "17%"}}}, "atoms_in_the_cell": {"Bi": 25, "La": 8, "Nb": 5, "O": 62}, "density_g_per_cm3": 7.472, "youngs_modulus_gpa": 59.059, "mean_coordination": 5.5, "mean_bond_length_angstrom": 2.287, "formation_energy_ev_per_atom": -2.096, "static_dielectric_constant": 24.6, "refractive_index": 2.29, "tauc_gap_ev": 3.372, "bulk_modulus_gpa": 45.713, "shear_modulus_gpa": 22.986, "electronic_dielectric_constant": 4.914, "hse06_gap_between_levels_at_gamma_ev": 3.577, "failures": [], "structure_from_the_learned_potential": {"cubic_cell_side_angstrom": 12.207, "positions_angstrom": {"Bi": [[10.124, 10.192, 0.613], [8.598, 9.411, 9.697], [0.702, 4.587, 0.24], [0.11, 10.356, 8.598], [1.581, 9.902, 1.798], [9.861, 3.112, 1.955], [4.203, 6.582, 0.217], [2.209, 11.468, 5.623], [7.737, 3.596, 5.658], [5.724, 0.436, 4.908], [8.109, 9.739, 3.507], [1.378, 3.136, 3.67], [11.814, 0.016, 3.41], [2.676, 4.945, 9.216], [6.086, 9.706, 0.097], [5.758, 11.462, 8.954], [8.666, 0.106, 7.151], [8.933, 6.559, 11.881], [11.996, 0.592, 12.051], [3.739, 1.249, 0.084], [7.026, 0.693, 1.142], [11.819, 2.561, 7.586], [7.861, 6.192, 3.24], [0.425, 7.668, 11.203], [10.641, 6.176, 8.802]], "La": [[6.6, 8.726, 6.462], [4.826, 3.676, 2.723], [11.441, 6.968, 2.865], [8.89, 2.962, 9.691], [4.286, 5.451, 6.123], [1.145, 7.653, 6.378], [5.518, 2.392, 8.293], [6.579, 5.874, 8.988]], "Nb": [[3.699, 8.642, 9.274], [2.135, 1.116, 9.266], [2.418, 6.372, 3.515], [6.527, 4.075, 12.036], [10.577, 9.564, 6.055]], "O": [[11.489, 8.331, 4.953], [6.148, 6.532, 6.746], [6.748, 5.913, 11.511], [2.192, 2.831, 8.415], [0.889, 12.034, 1.487], [9.844, 1.842, 7.711], [11.458, 10.862, 11.302], [2.212, 5.838, 7.412], [10.246, 12.148, 1.326], [0.98, 0.82, 5.05], [6.535, 3.568, 10.197], [0.8, 6.129, 4.554], [9.895, 5.03, 2.854], [8.236, 3.265, 12.182], [7.467, 3.833, 7.702], [11.47, 8.531, 7.726], [7.343, 1.551, 5.789], [7.364, 10.535, 7.996], [4.086, 9.625, 10.757], [4.672, 9.408, 7.888], [10.346, 7.653, 10.489], [4.501, 4.547, 12.198], [6.401, 1.412, 2.98], [7.433, 0.957, 8.884], [9.043, 7.607, 2.25], [6.8, 4.86, 1.817], [6.826, 10.859, 4.913], [0.305, 6.095, 9.842], [10.399, 10.87, 7.711], [5.166, 11.898, 0.477], [10.326, 11.034, 4.96], [7.928, 8.432, 11.596], [4.563, 4.492, 8.266], [3.17, 7.337, 4.933], [4.282, 6.899, 9.625], [1.439, 10.56, 3.749], [3.982, 1.486, 10.073], [7.259, 10.651, 1.683], [5.16, 0.38, 7.082], [7.043, 10.723, 10.766], [11.747, 6.367, 0.44], [11.043, 3.51, 0.315], [8.944, 5.391, 9.925], [3.142, 4.607, 4.216], [2.345, 11.987, 8.057], [11.723, 9.341, 1.757], [0.148, 1.233, 9.127], [11.012, 3.945, 8.902], [7.614, 7.928, 8.674], [5.611, 2.386, 0.552], [8.911, 8.831, 5.931], [1.79, 0.408, 11.029], [11.682, 2.194, 2.867], [3.908, 6.047, 2.249], [1.039, 4.864, 2.309], [0.741, 10.251, 6.509], [2.869, 2.4, 2.38], [6.808, 8.155, 3.906], [1.889, 8.647, 8.832], [5.758, 3.801, 5.069], [2.192, 6.463, 11.811], [1.588, 7.714, 2.45]]}}, "structure_relaxed_by_dft": {"cubic_cell_side_angstrom": 12.009, "positions_angstrom": {"Bi": [[10.011, 10.185, 0.654], [8.501, 9.213, 9.526], [0.776, 4.611, 0.063], [0.078, 10.714, 8.662], [1.763, 9.961, 1.77], [9.808, 2.908, 2.43], [4.256, 6.424, 0.071], [2.402, 11.377, 5.913], [7.812, 3.144, 5.474], [5.531, 0.221, 4.436], [8.203, 9.482, 3.569], [1.382, 3.173, 3.319], [11.527, 11.982, 3.96], [2.59, 4.895, 9.02], [5.928, 9.556, 0.385], [5.633, 11.404, 9.363], [8.371, 11.789, 6.85], [8.691, 6.448, 11.728], [11.679, 0.948, 11.972], [3.381, 1.213, 0.378], [6.93, 0.663, 1.125], [11.461, 2.366, 6.926], [7.845, 6.023, 3.323], [0.289, 7.616, 10.909], [10.364, 5.908, 8.526]], "La": [[6.409, 8.537, 6.366], [4.987, 3.672, 2.686], [11.38, 6.958, 2.769], [8.7, 2.706, 9.327], [4.211, 5.302, 5.948], [1.406, 7.809, 6.146], [5.368, 2.246, 7.667], [6.525, 5.67, 8.76]], "Nb": [[3.563, 8.399, 9.039], [2.062, 1.439, 8.958], [2.592, 6.385, 3.283], [6.453, 3.814, 11.685], [10.526, 9.21, 6.128]], "O": [[11.386, 8.587, 4.597], [6.045, 6.37, 6.587], [6.541, 5.737, 11.282], [1.822, 2.966, 7.902], [1.364, 0.09, 0.938], [9.395, 1.705, 7.046], [11.152, 10.957, 11.064], [2.293, 6.059, 7.33], [10.289, 0.077, 1.555], [0.958, 0.838, 5.421], [6.345, 3.386, 9.89], [0.95, 6.234, 4.389], [9.952, 4.912, 3.11], [8.153, 3.009, 11.802], [7.422, 3.707, 7.463], [11.268, 7.869, 7.246], [6.89, 1.25, 5.824], [6.799, 10.136, 8.173], [4.389, 9.504, 10.29], [4.025, 8.85, 7.323], [10.073, 7.609, 10.273], [4.388, 4.37, 11.993], [6.603, 1.561, 3.066], [7.181, 0.866, 8.708], [8.989, 7.455, 2.259], [6.94, 4.76, 1.789], [6.915, 10.655, 4.994], [0.171, 5.872, 9.699], [10.041, 10.313, 7.898], [4.885, 11.719, 1.046], [10.108, 11.104, 5.302], [7.576, 8.33, 11.458], [4.443, 4.327, 8.04], [3.385, 7.273, 4.72], [4.21, 6.681, 9.51], [1.672, 10.591, 3.713], [3.861, 1.587, 9.412], [7.223, 10.485, 1.835], [4.17, 0.838, 6.145], [6.813, 10.976, 11.076], [11.407, 6.189, 0.408], [11.779, 2.809, 1.54], [8.791, 5.161, 9.859], [3.074, 4.448, 4.029], [2.255, 11.692, 8.175], [11.704, 9.304, 1.582], [11.937, 0.917, 8.475], [10.709, 3.685, 8.475], [7.774, 7.63, 8.398], [5.54, 2.319, 0.606], [8.779, 8.661, 5.785], [1.489, 1.716, 10.709], [10.655, 2.015, 4.16], [4.192, 6.016, 2.23], [1.373, 4.949, 2.085], [0.517, 10.136, 6.599], [3.003, 2.262, 2.223], [6.752, 7.999, 3.848], [1.723, 8.501, 9.111], [5.795, 3.709, 4.979], [2.12, 6.275, 11.527], [1.793, 7.692, 2.206]]}}, "run_times": ["r²SCAN response to a field in our DFT code, 8 runs (100 to 101 atoms): 41 to 48 s each on one H100.", "r²SCAN+rVV10 relaxation in our DFT code, 4 runs (100 to 101 atoms): 189 to 393 s each on 8 vCPUs (AMD EPYC, Intel Xeon).", "r²SCAN+rVV10 force constants in our DFT code, along moves proposed by the learned potential PET-MAD-S 1.6, 4 runs (100 to 101 atoms): 182 to 254 s each on 8 vCPUs (AMD EPYC)."]}